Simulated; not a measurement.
{"formula": "ZnC", "space_group": "P6_3/mmc", "property": "relaxed structure and formation energy", "method": {"name": "r²SCAN+rVV10", "program": "dft", "known_error": "On layered crystals in our tests, it missed measured formation enthalpies by 0.08 eV per atom and volumes by 1.9% on average. Its competing phases and elements may have used any of our builds. Put on one zero, their energies agreed within 0.13 meV per atom in nine of ten, but about one magnetic run in fifty ended in another state."}, "notes": ["A learned potential took the relaxation's first steps, and DFT finished it. No distortion of lower symmetry was looked for, except any that an order of spins or orbitals brings, so the crystal may be unstable against one.", "The hull is built from a list of measured and predicted phases of these elements, in the same method. Most of those were relaxed by a learned potential and then loosely by DFT, which in a few left the potential's cell as it was.", "The states at the Fermi level are averaged over about 0.1 eV.", "A label such as C1 counts that element's sites, in the structure's order.", "The formation energy is relative to hcp Zn and graphite.", "Our list of phases has no other structure of this formula, so none was compared."], "values": {"formation_energy_eV_per_atom": 0.09, "energy_above_hull_meV_per_atom": 90, "cohesive_energy_eV_per_atom": 4.61, "band_gap_eV": 0.0, "states_at_fermi_level_per_eV_per_atom": 0.14, "unenhanced_sommerfeld_coefficient_mJ_per_K2_per_mol_of_atoms": 0.32, "density_g_per_cm3": 4.89, "volume_Å3_per_atom": 13.15, "magnetic_order": "none", "dimensions_of_bonding": 2, "is_polar": false, "nearest_neighbours_Å": {"C–C": 1.43, "Zn–Zn": 2.47}, "neighbours": {"Zn": "9 Zn (6 at 2.47 and 3 at 3.02 Å)", "C1": "3 C at 1.43 Å", "C2": "3 C at 1.43 Å"}, "lowest_mixture_of_other_formulas": [{"formula": "C", "share_of_atoms": 0.5}, {"formula": "Zn", "share_of_atoms": 0.5}], "energy_above_that_mixture_meV_per_atom": 90}, "structure": {"cell": {"a": 2.474, "c": 19.844}, "sites": [["Zn", "4f", "1/3", "2/3", 0.567], ["C", "2b", 0, 0, 0.25], ["C", "2c", "1/3", "2/3", 0.25]], "relaxed_in": "r²SCAN+rVV10", "before_relaxation": {"source": "a calculated one from the Alexandria database", "space_group": "P6_3/mmc", "cell": {"a": 2.498, "c": 23.241}, "sites": [["Zn", "4f", "1/3", "2/3", 0.5578], ["C", "2b", 0, 0, 0.25], ["C", "2c", "1/3", "2/3", 0.25]]}}, "notes_on_the_results": {"notes": ["The strongest bonds, judged by their lengths, form layers, and the shortest contact between those is Zn–C at 3.90 Å.", "No lower state came from starting with parallel spins."]}, "run_times": {"relaxation_and_ground_state": ["The learned potential PET-MAD, first guess at the structure, which DFT may not use (8 atoms): 14 s on 4 vCPUs (AMD EPYC).", "r²SCAN+rVV10 single point, 4 runs (8 atoms): from 5 s (392 k-points, light settings) to 13 s (81 k-points, spin-polarised) on 4 vCPUs (Intel Xeon), summing to 34 s.", "r²SCAN+rVV10 relaxation, 3 runs (8 atoms): from 6 s (450 k-points, 2 steps) to 10 s (1,200 k-points, 9 steps) on 16 vCPUs (AMD EPYC), summing to 26 s.", "r²SCAN+rVV10 single point with band energies (8 atoms, 512 k-points, bands at 216 k-points): 5 s on 16 vCPUs (AMD EPYC).", "Together these used 11 vCPU-minutes."]}}